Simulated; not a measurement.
{"material": "amorphous Nb₆₃Si₂₉Ti₈ oxide", "family": "optical oxide films and glasses", "design": {"base": "Nb", "second": "Si", "second_percent": 29, "third": "Ti", "third_percent": 8, "fourth": null, "fourth_percent": 0}, "nominal_atomic_percent": {"Nb": 19.0, "O": 69.83, "Si": 8.75, "Ti": 2.41}, "method": "One cell of this glass, which learned potentials quenched from the melt and DFT then relaxed. One cell's values scatter about the glass's. Springs kept the hot anions from pairing. So fast a quench leaves more disorder than a real glass has, and the composition may really crystallise or unmix. VASP then calculated the cells in r²SCAN+rVV10 at one k-point, without spin. A cell counts as relaxed if no force is over 0.15 eV/Å. A learned potential proposes how the ions follow a strain or a field, and directions in which it slides are pinned. That can leave one cell's modulus a fifth too high. The moduli are Voigt's averages, an upper bound. Neighbours are counted within 1.32 times the cation's usual distance to its three nearest anions, and their means are over the cations. The mean bond length averages each kind of bond's median. The formation energy is from the elements' crystals and molecules, whose runs had their own cutoff and k-meshes, with no correction. The electrons' responses are plain r²SCAN's. The spectrum is of independent electrons on a finer mesh, with the empty bands raised by HSE06's shift. Tauc's line is fitted where α is 30,000 to 200,000 per cm, and no gap is given where it ends well below the cells' lowest transitions. The index is at 633 nm, from ε∞ in a finite field, with that spectrum's dispersion.", "check_against_measurements": {"summary": "Against measurements on dense films and bulk glasses of oxides and oxynitrides, this method's mean error, and its root-mean-square error in a change, were: density 1% low and 5% (45 cases); Young's modulus 18% low and 21% (29 cases); index 1% high and 3% (34 cases); dielectric constant κ 3% low and 37% (76 cases); Tauc gap 13% low and 23% (31 cases, and 1 with no value). Over amorphous materials of all sorts, they were 1% high and 2% for 50 bond lengths, and 1% high and 13% for 53 coordination numbers. No formation energy or thermal conductivity was compared.", "properties": {"density": {"bar": "met", "least_change_taken_as_resolved": "12%"}, "Young's modulus": {"bar": "missed, with an error in a change of 21% (23% among films), against a bar of 11% and 64% for predicting no change", "least_change_taken_as_resolved": "26%"}, "refractive index": {"bar": "missed, with an error in a change of 4.1% among films, against a bar of 3.5% and 19% for predicting no change", "least_change_taken_as_resolved": "7%"}, "dielectric constant κ": {"bar": "missed, with an error in a change of 37% (45% among films), against a bar of 15% and 90% for predicting no change", "least_change_taken_as_resolved": "57%"}, "Tauc gap": {"bar": "missed, with an error in a change of 23%, against a bar of 9% and 39% for predicting no change", "least_change_taken_as_resolved": "26%"}, "mean bond length": {"bar": "missed, with an error in a change of 2.7% among films, against a bar of 2% and 22% for predicting no change", "least_change_taken_as_resolved": "4%"}, "mean coordination number": {"bar": "missed, with an error in a change of 13% (15% among films), against a bar of 10% and 69% for predicting no change", "least_change_taken_as_resolved": "17%"}}}, "atoms_in_the_cell": {"Nb": 20, "O": 72, "Si": 9, "Ti": 2}, "density_g_per_cm3": 3.405, "youngs_modulus_gpa": 59.107, "mean_coordination": 5.065, "mean_bond_length_angstrom": 1.872, "formation_energy_ev_per_atom": -2.893, "static_dielectric_constant": 15.314, "refractive_index": 1.914, "tauc_gap_ev": 4.213, "bulk_modulus_gpa": 36.84, "shear_modulus_gpa": 23.976, "electronic_dielectric_constant": 3.495, "hse06_gap_between_levels_at_gamma_ev": 4.236, "failures": [], "structure_from_the_learned_potential": {"cubic_cell_side_angstrom": 11.764, "positions_angstrom": {"Nb": [[5.295, 0.378, 10.343], [7.066, 7.704, 8.893], [11.228, 2.895, 0.444], [2.091, 0.795, 10.13], [8.652, 0.396, 0.299], [5.201, 3.646, 2.905], [6.676, 9.257, 0.629], [5.386, 3.736, 6.433], [0.528, 11.391, 2.904], [0.348, 8.088, 1.112], [4.864, 3.916, 10.669], [1.981, 5.573, 3.118], [6.554, 0.171, 3.195], [3.34, 9.337, 11.397], [1.624, 4.962, 11.093], [2.812, 2.294, 1.035], [7.176, 6.318, 2.886], [10.897, 10.57, 10.284], [3.654, 6.585, 8.981], [2.989, 0.698, 4.09]], "O": [[6.255, 10.392, 2.115], [2.248, 8.754, 0.963], [4.586, 3.353, 0.985], [7.736, 11.662, 4.629], [5.544, 5.752, 1.768], [2.293, 6.364, 4.803], [8.212, 10.204, 0.29], [0.42, 2.412, 6.723], [10.414, 7.26, 0.915], [2.909, 1.291, 5.818], [3.23, 8.188, 9.911], [2.918, 6.853, 7.291], [1.982, 2.027, 8.759], [0.867, 4.107, 3.641], [6.631, 4.457, 11.2], [10.853, 4.541, 1.332], [0.424, 11.708, 9.564], [4.839, 8.082, 0.575], [0.071, 4.022, 10.709], [5.374, 2.301, 9.956], [9.943, 9.684, 5.928], [7.711, 6.067, 9.42], [10.59, 11.497, 3.791], [1.968, 0.531, 1.979], [8.295, 8.308, 7.592], [4.583, 5.397, 6.018], [3.488, 2.168, 2.884], [0.105, 9.759, 2.092], [6.906, 0.804, 11.466], [0.689, 6.91, 2.595], [1.832, 10.839, 4.103], [3.963, 5.838, 11.309], [5.282, 2.854, 4.847], [2.227, 4.353, 6.518], [3.752, 0.169, 9.27], [8.377, 10.888, 7.414], [8.282, 0.453, 2.064], [6.918, 8.661, 10.405], [7.944, 1.588, 8.139], [9.71, 3.306, 7.16], [9.05, 11.639, 9.881], [4.217, 2.821, 7.414], [1.118, 1.76, 11.641], [8.989, 5.849, 2.531], [8.589, 3.703, 9.509], [2.108, 5.554, 9.37], [11.386, 2.11, 2.208], [10.535, 11.501, 0.138], [6.981, 7.29, 4.28], [2.258, 10.708, 10.936], [9.003, 5.392, 11.581], [5.358, 7.481, 8.319], [9.615, 2.209, 11.756], [2.989, 3.427, 10.849], [3.113, 6.512, 1.907], [5.028, 10.44, 11.412], [7.125, 3.859, 7.237], [3.62, 1.054, 11.604], [0.981, 1.452, 4.138], [4.723, 11.73, 3.966], [7.315, 7.783, 1.47], [1.812, 4.018, 1.189], [6.151, 1.864, 2.624], [1.07, 6.588, 11.709], [11.639, 9.136, 11.144], [6.48, 11.425, 9.071], [10.576, 2.891, 4.68], [4.769, 4.977, 9.072], [3.706, 4.589, 3.453], [6.733, 4.512, 3.53], [10.098, 0.867, 6.274], [10.334, 9.587, 8.667]], "Si": [[4.395, 6.553, 0.956], [0.07, 2.704, 3.682], [9.329, 9.55, 7.413], [8.355, 3.135, 8.01], [10.661, 2.388, 6.228], [2.975, 5.72, 6.115], [8.003, 0.083, 8.661], [9.818, 5.779, 1.157], [8.005, 4.853, 10.471]], "Ti": [[9.486, 11.334, 5.205], [2.204, 2.582, 7.017]]}}, "structure_relaxed_by_dft": {"cubic_cell_side_angstrom": 11.788, "positions_angstrom": {"Nb": [[5.283, 0.379, 10.38], [7.08, 7.742, 8.925], [11.244, 2.898, 0.437], [2.077, 0.779, 10.148], [8.658, 0.402, 0.3], [5.208, 3.643, 2.901], [6.691, 9.28, 0.635], [5.403, 3.729, 6.434], [0.55, 11.423, 2.868], [0.357, 8.098, 1.109], [4.875, 3.91, 10.7], [1.993, 5.581, 3.117], [6.565, 0.175, 3.207], [3.353, 9.358, 11.429], [1.639, 4.982, 11.11], [2.805, 2.301, 1.033], [7.181, 6.313, 2.88], [10.909, 10.597, 10.315], [3.674, 6.593, 9.016], [3.009, 0.707, 4.126]], "O": [[6.276, 10.427, 2.127], [2.268, 8.782, 0.972], [4.588, 3.349, 0.975], [7.76, 11.691, 4.635], [5.56, 5.754, 1.748], [2.322, 6.368, 4.802], [8.243, 10.231, 0.322], [0.434, 2.397, 6.723], [10.446, 7.265, 0.909], [2.926, 1.305, 5.847], [3.233, 8.18, 9.961], [2.939, 6.85, 7.318], [1.993, 2.027, 8.787], [0.873, 4.12, 3.653], [6.647, 4.437, 11.239], [10.893, 4.555, 1.328], [0.417, 11.732, 9.581], [4.845, 8.099, 0.573], [0.078, 4.039, 10.746], [5.388, 2.3, 9.982], [9.945, 9.724, 5.936], [7.694, 6.108, 9.491], [10.637, 11.541, 3.767], [1.934, 0.545, 1.907], [8.319, 8.328, 7.625], [4.589, 5.385, 6.018], [3.486, 2.16, 2.873], [0.128, 9.771, 2.087], [6.91, 0.8, 11.489], [0.7, 6.921, 2.589], [1.865, 10.882, 4.078], [3.966, 5.839, 11.332], [5.262, 2.849, 4.844], [2.223, 4.368, 6.547], [3.752, 0.152, 9.293], [8.376, 10.911, 7.458], [8.281, 0.471, 2.066], [6.927, 8.715, 10.433], [7.966, 1.596, 8.186], [9.742, 3.286, 7.181], [9.046, 11.653, 9.924], [4.224, 2.844, 7.431], [1.108, 1.775, 11.648], [9.002, 5.86, 2.529], [8.606, 3.743, 9.514], [2.129, 5.526, 9.382], [11.411, 2.137, 2.208], [10.562, 11.541, 0.144], [6.952, 7.277, 4.277], [2.259, 10.732, 10.955], [9.017, 5.389, 11.617], [5.372, 7.482, 8.355], [9.625, 2.22, 11.773], [2.985, 3.427, 10.876], [3.121, 6.531, 1.907], [5.03, 10.47, 11.461], [7.147, 3.854, 7.239], [3.629, 1.068, 11.627], [1.018, 1.467, 4.118], [4.74, 11.769, 3.977], [7.317, 7.8, 1.479], [1.834, 4.043, 1.201], [6.138, 1.859, 2.607], [1.097, 6.622, 11.723], [11.663, 9.17, 11.182], [6.471, 11.463, 9.102], [10.611, 2.88, 4.69], [4.786, 4.979, 9.11], [3.706, 4.586, 3.444], [6.746, 4.5, 3.528], [10.119, 0.852, 6.275], [10.355, 9.638, 8.683]], "Si": [[4.403, 6.566, 0.954], [0.083, 2.712, 3.687], [9.339, 9.587, 7.43], [8.376, 3.141, 8.027], [10.69, 2.373, 6.24], [2.984, 5.726, 6.131], [8.001, 0.086, 8.697], [9.844, 5.783, 1.162], [8.011, 4.865, 10.504]], "Ti": [[9.525, 11.359, 5.17], [2.216, 2.594, 7.046]]}}, "run_times": ["melt and quench on the learned potential PET-MAD-S 1.6 (with VASP's single points, to correct its pressure), 6 runs (96 to 103 atoms): 7,867 to 10,096 s each on 4 vCPUs (AMD EPYC).", "r²SCAN+rVV10 relaxation in VASP, 6 runs (96 to 103 atoms): 541 to 1,697 s each on 16 vCPUs (AMD EPYC, Intel Xeon).", "r²SCAN response to a field in VASP, 4 runs (96 to 103 atoms): 1,957 to 4,944 s each on 16 vCPUs (AMD EPYC, Intel Xeon).", "r²SCAN response to a field in VASP (again, by damped steps, as the Born charges had missed their sum rule), 4 runs (96 to 103 atoms): 2,592 to 6,357 s each on 16 vCPUs (AMD EPYC, Intel Xeon).", "r²SCAN+rVV10 force constants in VASP, 4 runs (96 to 103 atoms): 453 to 1,666 s each on 16 vCPUs (AMD EPYC, Intel Xeon).", "r²SCAN+rVV10 elastic constants in VASP, 4 runs (96 to 103 atoms): 841 to 2,942 s each on 16 vCPUs (AMD EPYC, Intel Xeon).", "HSE06 levels in VASP, 4 runs (96 to 103 atoms): 221 to 410 s each on 16 vCPUs (AMD EPYC, Intel Xeon).", "r²SCAN optical spectrum in VASP, 4 runs (96 to 103 atoms): 1,117 to 2,119 s each on 16 vCPUs (AMD EPYC).", "r²SCAN+rVV10 elastic constants in VASP, with no result, 2 runs: 1,273 to 1,689 s each on 16 vCPUs (AMD EPYC, Intel Xeon)."]}